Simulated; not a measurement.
{"series": "On surfaces of HfF₄, AlH(CH₃)₂ hands one H to a metal atom, and leaves with one of the surface's halogen atoms", "what_changes": "the face or the site", "about": "These values are gathered from the members' own records, and the series may have further members that aren't given here. A pair of members is compared in the methods that have both. The methods disagree on it if two put it in opposite orders, each by more than any stated margin, and it's otherwise too close to tell if one is within that margin. Signs are counted likewise. A percentage is null where the mean size is within the margin. Agreement between methods doesn't show that they're right.", "quantities": [{"quantity": "the adsorption energy, in eV", "methods_and_checks": ["A model of a step in thermal atomic layer etching. Materials and reagents are varied systematically, so this pair needn't be a known or workable etch. A star marks what is bound to the surface. Each gas is the one written molecule, though some would condense or form dimers, as those of Al and Ga do strongly. Plane-wave PAW DFT on slabs in the DFT code, with no zero-point terms. A learned potential proposed the structures, r²SCAN+rVV10 converged them, and any other method is a single point on those. This sort missed our check against the temperatures at which chlorosilanes begin to exchange Cl for F on fluoride powders, which tests only an order. Over 14 cases, the path's highest point over the free reagent in r²SCAN+rVV10 put 16 of 22 like pairs (73%) in the measured order, where the mark was 75% and chance gives 50%. No other reagent or sort of surface was tested. Si(CH₃)₄, which doesn't react, lay above SiCl₄ on 5 of the 5 fluorides that have both values, where the mark was 5 of 6. No single step's measured barrier was found. RPBE has no dispersion term, so can put a state that dispersion binds, as it does a large adsorbed molecule, far too high. The methods' agreement is therefore also counted without it. A search with twice the effort and another seed led DFT to a highest saddle or a product over 0.1 eV lower in 8 of 28 repeated cases (by up to 1.19 eV), and to another sort of outcome in 3. On bare oxides alone, it found a lower one in 4 of 7. "], "members": [{"member": "HfF₄(100)", "note": "F* + AlH(CH₃)₂ → H* + AlF(CH₃)₂. The gas is bound as an adduct, by its Al to the surface's F.", "r²SCAN+rVV10": -1.92, "HSE06-D3(BJ)": -1.85, "rev-vdW-DF2": -1.57, "RPBE": -0.67, "ωB97M-V": -1.83}, {"member": "amorphous HfF₄", "note": "F* + AlH(CH₃)₂ → H* + AlF(CH₃)₂. The gas is bound as an adduct, by its Al to the surface's F. Its own record lists a doubt.", "r²SCAN+rVV10": -1.86, "HSE06-D3(BJ)": -1.88, "rev-vdW-DF2": -1.67, "RPBE": -1.1, "ωB97M-V": -1.8}], "agreement": {"margin": 0.03, "all methods but RPBE": {"on_each_member's_sign": {"agree": 2, "disagree": 0}, "on_each_pair's_order": {"agree": 0, "disagree": 1}}, "all methods": {"on_each_member's_sign": {"agree": 2, "disagree": 0}, "on_each_pair's_order": {"agree": 0, "disagree": 1}}, "HSE06-D3(BJ) against r²SCAN+rVV10": {"on_each_member's_sign": {"agree": 2, "disagree": 0}, "on_each_pair's_order": {"agree": 0, "disagree": 0, "too_close_to_tell": 1}, "mean_difference": 0.025, "mean_absolute_difference_as_percent_of_the_mean_size": 2.4, "mean_absolute_difference_in_changes_between_members_as_percent_of_their_mean_size": 150.0}, "rev-vdW-DF2 against r²SCAN+rVV10": {"on_each_member's_sign": {"agree": 2, "disagree": 0}, "on_each_pair's_order": {"agree": 0, "disagree": 1}, "mean_difference": 0.27, "mean_absolute_difference_as_percent_of_the_mean_size": 14.3, "mean_absolute_difference_in_changes_between_members_as_percent_of_their_mean_size": 266.7}, "ωB97M-V against r²SCAN+rVV10": {"on_each_member's_sign": {"agree": 2, "disagree": 0}, "on_each_pair's_order": {"agree": 0, "disagree": 0, "too_close_to_tell": 1}, "mean_difference": 0.075, "mean_absolute_difference_as_percent_of_the_mean_size": 4.0, "mean_absolute_difference_in_changes_between_members_as_percent_of_their_mean_size": 50.0}, "RPBE against r²SCAN+rVV10": {"on_each_member's_sign": {"agree": 2, "disagree": 0}, "on_each_pair's_order": {"agree": 0, "disagree": 1}, "mean_difference": 1.0, "mean_absolute_difference_as_percent_of_the_mean_size": 53.2, "mean_absolute_difference_in_changes_between_members_as_percent_of_their_mean_size": 816.7}}}, {"quantity": "the reaction energy, in eV", "methods_and_checks": ["A model of a step in thermal atomic layer etching. Materials and reagents are varied systematically, so this pair needn't be a known or workable etch. A star marks what is bound to the surface. Each gas is the one written molecule, though some would condense or form dimers, as those of Al and Ga do strongly. Plane-wave PAW DFT on slabs in the DFT code, with no zero-point terms. A learned potential proposed the structures, r²SCAN+rVV10 converged them, and any other method is a single point on those. This sort missed our check against the temperatures at which chlorosilanes begin to exchange Cl for F on fluoride powders, which tests only an order. Over 14 cases, the path's highest point over the free reagent in r²SCAN+rVV10 put 16 of 22 like pairs (73%) in the measured order, where the mark was 75% and chance gives 50%. No other reagent or sort of surface was tested. Si(CH₃)₄, which doesn't react, lay above SiCl₄ on 5 of the 5 fluorides that have both values, where the mark was 5 of 6. No single step's measured barrier was found. RPBE has no dispersion term, so can put a state that dispersion binds, as it does a large adsorbed molecule, far too high. The methods' agreement is therefore also counted without it. A search with twice the effort and another seed led DFT to a highest saddle or a product over 0.1 eV lower in 8 of 28 repeated cases (by up to 1.19 eV), and to another sort of outcome in 3. On bare oxides alone, it found a lower one in 4 of 7. "], "members": [{"member": "HfF₄(100)", "note": "F* + AlH(CH₃)₂ → H* + AlF(CH₃)₂. The surface after is in the lowest form that was found with the ligand on that atom, and not the path's own.", "r²SCAN+rVV10": 0.33, "rev-vdW-DF2": 0.3, "HSE06-D3(BJ)": 0.26, "ωB97M-V": 0.27}, {"member": "amorphous HfF₄", "note": "F* + AlH(CH₃)₂ → H* + AlF(CH₃)₂. The surface after is in the lowest form that was found with the ligand on that atom, and not the path's own. In that form, 1 H lies under the surface, and no way there was calculated. So that state's energy isn't that of binding on top. Its own record lists a doubt.", "r²SCAN+rVV10": 0.03, "rev-vdW-DF2": -0.08, "RPBE": -0.24, "HSE06-D3(BJ)": -0.09, "ωB97M-V": 0.04}]}]}